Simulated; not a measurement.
{"material": "amorphous AlN", "defect": "interstitial Ag", "method": "These results are calculated by density functional theory, in the hybrid HSE06 unless a key names another functional. The film is modelled by 6 periodic cells, with no surface, which were chosen from 12 for a low energy and a wide gap. First the learned potential PET-MAD-S 1.6 quenched them from the melt at about 100 K/ps, with springs to keep hot anions from pairing. r²SCAN then aged each by keeping whichever of over 100 local disturbances lowered it, and r²SCAN+rVV10 relaxed it to zero stress. Plain r²SCAN then relaxed its atoms once more. Each site is a random hollow of a cell. The film only relaxes about the defect, and isn't melted or annealed with it, so an impurity that was there during growth may be bonded otherwise. The search can move the defect by a bond or more, and to another place at each charge. Our plane-wave PAW DFT code relaxed each charge at fixed volume and spin, first in r²SCAN (500 eV) from distorted starts and from the neighbouring charges' structures, and then in HSE06 (450 eV) from the best of those, and at some sites also from the bond that two holes make in the cell with nothing added, at the k-point (¼, ¼, ¼), with Γ too for the band edges. Spin–orbit coupling and zero-point motion are left out. Charged cells have Kumagai and Oba's correction, and vertical levels that of Gake et al., both in our own code, with the film's dielectric constants from perturbation theory in r²SCAN, at Γ in one to three of its cells. A carrier that is trapped away from the defect gets a point charge of its own, even in a neutral cell. Where such a neutral has one pair and no spin, the defect's point charge is shifted by the dipole of the ions' moves. With a distant carrier the correction is rough, and can be off by more than the error stated below.", "known_error": "In our tests, mostly on vacancies, H and main-group guests in oxides and nitrides, a site's thermodynamic level in HSE06 moved by 0.05 eV in VASP at the same structures (root mean square), by 0.2 in a cell four times as large, and by 0.2 with 60% more starts, which moved a mean of six sites by 0.1. Most hardly moved, and a few by 1 eV or more. Those starts moved HSE06's vertical levels by 0.4 eV, and formation energies in both HSE06 and r²SCAN by 0.2, apart from two sites in Si₃N₄. Where we compared them, HSE06's gaps of such cells lay from about 1.5 eV under measured ones (SiO₂ and AlN) to about 1 over (Nb₂O₅), so whether a level near an edge is in a real film's gap isn't settled.", "check_against_measurements": "We found no measured level of an identified defect in an amorphous nitride. In HSE06, eleven vertical levels in amorphous oxides were 0.9 eV from measured absorption, photoemission and detrapping energies (root mean square), which misses our bar of 0.6, though an absorption also has the attraction that these leave out. The error in a change was 1.2 eV, against 2.1 for predicting none. HSE06's thermodynamic levels in two silicate glasses failed against redox potentials in melts: under 80% of pairs were in order, and changes were worse than predicting none. A melt compensates each charge and these cells don't, and the errors follow the defect's charge, by about 1 eV for each unit.", "definitions": "A level is the Fermi level at which two relaxed charges are equal in energy, whatever barrier lies between them. A vertical level keeps the atoms of its first charge, and has no attraction between electron and hole. Each method's edges are its own highest filled and lowest empty levels of the same cell with nothing added. They can be tail states, and they and the film's own traps can lie on the miscoordinated atoms that a fast quench leaves. U is the level at which a charge gains an electron less that at which it loses one. It is given only at sites where every carrier is on or beside the defect, and the spin on the Ag changes in both steps with no bond between anions made or broken, so its mean needn't be the difference of the mean levels. A carrier counts as spread if under about half of it lies in a sphere of 15 atoms' volume. So small a cell can't hold a shallow, hydrogen-like state. A state with no unpaired electron is spin-restricted. Some vertical levels' final states were also tried with two unpaired electrons, of parallel or opposed spins, and the lowest that is on or beside the defect counts. Each method has its own state of each charge, which is the lowest that it found before any correction, except that one with a spread carrier has to be 0.7 eV lower to count, and one with a carrier trapped elsewhere 0.5 eV. Charges that weren't tried can be lower, as the film itself can trap further carriers. A bond is any contact within 0.45 Å of the covalent radii's sum that no third atom bridges at over 80°. But two cations, or two anions, that have two N or O neighbours in common count as bonded only if they share a filled orbital near the gap. Formation energies have the Fermi level at the method's own valence edge, and exchange atoms with fcc Ag. They leave out what the glass itself gained, where undoing the defect shows a gain. If the Ag held all the change, its formal valence would be the charge. An atom's spin or share is that in its Voronoi cell. Where a state lists contacts between the film's cations, two that have an N or O neighbour in common appear only if they share a filled orbital near the gap. A real bond can be missing from that list.", "charges_tried": ["+3", "+2", "+1", "0", "−1"], "site": "4 of 6", "place_angstrom": [4.72, 4.75, 10.56], "the_host_cells_atoms_by_number_of_bonds_in_r2scan": {"Al": {"3": 1, "4": 46, "5": 7}, "N": {"3": 2, "4": 48, "5": 4}}, "structure_before_relaxing_made_from_the_r2scan_host": {"lattice_angstrom": [[10.64, 0.032, 0.076], [0.032, 10.43, -0.013], [0.077, -0.012, 10.576]], "positions_angstrom": {"Al1": [0.08, 3.07, 1.51], "Al2": [3.07, 3.38, 2.06], "Al3": [7.61, 7.32, 9.14], "Al4": [1.9, 0.42, 2.37], "Al5": [6.91, 9.7, 7.5], "Al6": [1.07, 4.01, 9.24], "Al7": [3.05, 5.89, 10.3], "Al8": [10.5, 1.34, 9.67], "Al9": [6.31, 9.8, 10.33], "Al10": [8.02, 2.43, 0.24], "Al11": [1.27, 5.25, 1.97], "Al12": [1.9, 6.52, 4.48], "Al13": [4.07, 3.33, 9.37], "Al14": [9.0, 4.56, 8.73], "Al15": [5.57, 10.04, 2.49], "Al16": [0.2, 6.33, 6.88], "Al17": [3.34, 9.03, 0.44], "Al18": [6.84, 1.03, 5.59], "Al19": [6.19, 1.98, 8.67], "Al20": [9.83, 1.32, 5.18], "Al21": [0.32, 9.42, 4.92], "Al22": [7.14, 7.57, 1.67], "Al23": [8.48, 9.58, 3.5], "Al24": [8.55, 4.41, 5.58], "Al25": [6.03, 8.56, 4.52], "Al26": [3.07, 5.5, 7.19], "Al27": [9.64, 6.77, 3.81], "Al28": [3.93, 2.73, 6.53], "Al29": [3.9, 0.07, 8.43], "Al30": [5.58, 2.26, 0.91], "Al31": [10.1, 0.77, 2.19], "Al32": [7.27, 4.97, 2.44], "Al33": [9.98, 9.31, 7.76], "Al34": [0.58, 8.18, 1.86], "Al35": [7.62, 2.28, 3.06], "Al36": [5.61, 3.94, 4.78], "Al37": [4.65, 7.67, 8.6], "Al38": [6.13, 4.9, 7.8], "Al39": [1.31, 8.48, 9.44], "Al40": [6.55, 5.11, 10.47], "Al41": [1.56, 1.09, 7.09], "Al42": [4.76, 6.52, 5.56], "Al43": [9.36, 9.02, 0.22], "Al44": [3.12, 8.49, 3.56], "Al45": [0.72, 3.85, 6.39], "Al46": [4.42, 5.67, 2.53], "Al47": [8.21, 7.48, 5.93], "Al48": [4.45, 10.44, 5.56], "Al49": [2.36, 1.4, 10.29], "Al50": [4.65, 2.03, 3.53], "Al51": [9.65, 6.08, 0.57], "Al52": [1.67, 2.32, 4.13], "Al53": [2.36, 8.47, 6.65], "Al54": [8.63, 2.49, 7.47], "N55": [3.01, 5.25, 1.38], "N56": [9.71, 9.47, 2.03], "N57": [10.6, 0.18, 6.51], "N58": [4.95, 9.48, 0.95], "N59": [7.79, 4.22, 7.28], "N60": [4.72, 4.62, 6.38], "N61": [1.64, 5.47, 5.97], "N62": [10.68, 4.83, 8.02], "N63": [0.83, 1.36, 0.94], "N64": [3.75, 7.24, 6.98], "N65": [3.74, 6.7, 3.94], "N66": [1.8, 8.37, 4.89], "N67": [5.96, 6.11, 1.59], "N68": [8.29, 8.37, 7.62], "N69": [3.0, 1.65, 3.05], "N70": [4.53, 3.91, 3.27], "N71": [0.29, 4.58, 0.42], "N72": [9.78, 2.97, 5.95], "N73": [6.18, 9.81, 5.86], "N74": [5.14, 1.95, 5.31], "N75": [9.07, 2.22, 1.83], "N76": [2.22, 9.07, 2.0], "N77": [7.67, 8.48, 10.61], "N78": [9.43, 6.05, 5.59], "N79": [1.22, 3.64, 2.88], "N80": [6.49, 6.97, 5.33], "N81": [6.93, 3.66, 1.12], "N82": [2.08, 2.57, 5.98], "N83": [2.85, 4.7, 8.9], "N84": [5.98, 6.44, 8.87], "N85": [4.34, 1.9, 8.16], "N86": [7.38, 3.95, 4.11], "N87": [0.79, 7.99, 7.64], "N88": [1.35, 2.11, 8.81], "N89": [9.18, 2.68, 9.31], "N90": [6.01, 1.41, 2.54], "N91": [8.37, 5.76, 9.91], "N92": [7.35, 1.2, 7.38], "N93": [10.2, 10.01, 9.45], "N94": [0.72, 6.65, 3.0], "N95": [8.64, 6.3, 2.25], "N96": [5.84, 3.79, 9.25], "N97": [2.64, 10.11, 9.72], "N98": [5.47, 9.42, 8.65], "N99": [0.48, 0.73, 3.77], "N100": [3.13, 7.59, 9.82], "N101": [10.71, 7.64, 0.24], "N102": [6.7, 1.21, 10.29], "N103": [3.04, 10.24, 6.79], "N104": [3.68, 2.52, 0.43], "N105": [9.35, 8.5, 4.69], "N106": [8.22, 0.94, 4.32], "N107": [6.93, 8.87, 2.96], "N108": [4.47, 9.58, 3.95], "Ag109": [4.72, 4.75, 10.56]}}, "gap_in_hse06_ev": 3.6, "gap_in_r2scan_ev": 2.86, "levels": [{"charges": "+3/+2", "above_valence_edge_in_hse06_ev": null, "below_conduction_edge_in_hse06_ev": null, "notes_on_hse06": ["Here there is no value, as our model of point charges can't reliably place the carriers of charge +3."]}, {"charges": "+2/+1", "above_valence_edge_in_hse06_ev": -0.05, "below_conduction_edge_in_hse06_ev": 3.66, "above_valence_edge_in_r2scan_ev": -0.43, "notes_on_hse06": ["Here it lies below the valence edge, so charge +2 is at best metastable."]}, {"charges": "+1/0", "above_valence_edge_in_hse06_ev": 3.19, "below_conduction_edge_in_hse06_ev": 0.41, "above_valence_edge_in_r2scan_ev": 2.49}, {"charges": "0/−1", "above_valence_edge_in_hse06_ev": 2.69, "below_conduction_edge_in_hse06_ev": 0.91, "above_valence_edge_in_r2scan_ev": 2.09}, {"charges": "+3/+1", "above_valence_edge_in_hse06_ev": null, "below_conduction_edge_in_hse06_ev": null, "notes_on_hse06": ["Here there is no value, as our model of point charges can't reliably place the carriers of charge +3."]}, {"charges": "+1/−1", "above_valence_edge_in_hse06_ev": 2.94, "below_conduction_edge_in_hse06_ev": 0.66, "above_valence_edge_in_r2scan_ev": 2.29}], "vertical_levels": [{"from_charge": "+2", "to_charge": "+1", "above_valence_edge_in_hse06_ev": 0.61, "below_conduction_edge_in_hse06_ev": 2.99}, {"from_charge": "+1", "to_charge": "+2", "above_valence_edge_in_hse06_ev": -0.64, "below_conduction_edge_in_hse06_ev": 4.25, "notes_on_hse06": ["Here it lies within the valence band."]}, {"from_charge": "0", "to_charge": "+1", "above_valence_edge_in_hse06_ev": 1.96, "below_conduction_edge_in_hse06_ev": 1.65}, {"from_charge": "0", "to_charge": "−1", "above_valence_edge_in_hse06_ev": 3.86, "below_conduction_edge_in_hse06_ev": -0.26, "notes_on_hse06": ["Here it lies within the conduction band."]}, {"from_charge": "−1", "to_charge": "0", "above_valence_edge_in_hse06_ev": 1.38, "below_conduction_edge_in_hse06_ev": 2.22}], "u_by_charge_in_hse06_ev": {"+1": 3.25, "0": -0.5}, "states_in_hse06": [{"charge": "+3", "unpaired_electrons": 0, "carriers": "some trapped elsewhere in the film", "lowest_of_the_charges_tried_at_fermi_levels": "unknown, as one charge has no reliable energy", "bonds_of_the_added_Ag": "N at 2.17, N at 2.28, N at 2.39, Al at 2.62, Al at 2.65 Å", "new_bonds_between_anions": ["N75–N81 at 1.52 Å"], "trapped_pairs": [{"what": "two holes, in a new bond", "mainly_on": [{"atom": "N75", "from_the_added_atom_angstrom": 6.5, "bonds": "N at 1.52, Al at 1.87, Al at 1.87, Al at 1.95 Å"}, {"atom": "N81", "from_the_added_atom_angstrom": 5.1, "bonds": "N at 1.52, Al at 1.83, Al at 1.89, Al at 1.95 Å"}]}], "other_minima": [{"uncorrected_energy_over_this_in_hse06_ev": 0.55, "unpaired_electrons": 0}, {"uncorrected_energy_over_this_in_hse06_ev": 1.08, "unpaired_electrons": 2}, {"uncorrected_energy_over_this_in_hse06_ev": 1.27, "unpaired_electrons": 0, "carriers": "on or beside the defect"}], "unpaired_electrons_tried_in_either_method": [0, 2], "starts": {"HSE06": 4, "r²SCAN": 20}, "largest_force_ev_per_angstrom": 0.019, "relaxed_positions_of_atoms_that_moved_over_0.15_angstrom": {"Al8": [10.36, 1.4, 9.68], "Al10": [7.53, 2.66, -0.13], "Al13": [4.17, 3.31, 9.49], "Al17": [3.19, 9.17, 0.41], "Al19": [6.14, 1.84, 8.56], "Al22": [7.43, 7.47, 1.75], "Al30": [5.09, 1.35, 0.85], "Al31": [9.94, 0.92, 2.21], "Al32": [7.59, 4.92, 2.56], "Al39": [1.08, 8.71, 9.4], "Al40": [6.61, 5.35, 10.36], "Al46": [4.49, 5.51, 2.63], "Al49": [2.19, 1.41, 10.24], "N58": [4.85, 9.86, 0.9], "N67": [6.19, 5.84, 1.62], "N71": [0.45, 4.67, 0.4], "N75": [9.09, 2.56, 1.95], "N81": [7.87, 3.37, 1.52], "N95": [8.83, 6.31, 2.29], "N96": [6.07, 3.72, 9.48], "N100": [3.34, 7.58, 9.95], "N102": [6.59, 1.14, 10.22], "N104": [3.57, 2.38, 0.42], "Ag109": [5.03, 7.46, 11.48]}}, {"charge": "+2", "unpaired_electrons": 1, "carriers": "on or beside the defect", "lowest_of_the_charges_tried_at_fermi_levels": "unknown, as one charge has no reliable energy", "formation_energy_in_r2scan_ev": 1.73, "correction_included_in_hse06_ev": 1.35, "bonds_of_the_added_Ag": "N at 2.05, N at 2.18, N at 2.23 Å", "atoms_with_most_spin": [{"atom": "N58", "spin": 0.38, "from_the_added_atom_angstrom": 2.2, "bonds": "Al at 1.81, Al at 1.82, Al at 1.84, Ag at 2.23 Å"}, {"atom": "Ag109", "spin": 0.21}, {"atom": "N100", "spin": 0.15, "from_the_added_atom_angstrom": 2.2, "bonds": "Al at 1.81, Al at 1.91, Al at 1.98, Ag at 2.18 Å"}], "other_minima": [{"uncorrected_energy_over_this_in_hse06_ev": 2.0, "unpaired_electrons": 1, "carriers": "some trapped elsewhere in the film"}, {"uncorrected_energy_over_this_in_hse06_ev": 2.38, "unpaired_electrons": 1, "carriers": "some trapped elsewhere in the film"}], "unpaired_electrons_tried_in_either_method": [1], "starts": {"HSE06": 3, "r²SCAN": 20}, "largest_force_ev_per_angstrom": 0.038, "relaxed_positions_of_atoms_that_moved_over_0.15_angstrom": {"Al7": [2.84, 5.88, 10.3], "Al17": [3.2, 9.14, 0.41], "Al22": [7.37, 7.52, 1.76], "Al39": [1.13, 8.67, 9.4], "N67": [6.07, 6.08, 1.72], "Ag109": [5.02, 7.32, 11.13]}}, {"charge": "+1", "unpaired_electrons": 0, "carriers": "on or beside the defect", "lowest_of_the_charges_tried_at_fermi_levels": "unknown, as one charge has no reliable energy", "formation_energy_in_r2scan_ev": 1.3, "correction_included_in_hse06_ev": 0.5, "bonds_of_the_added_Ag": "N at 2.10, N at 2.26, N at 2.37, Al at 2.67 Å", "unpaired_electrons_tried_in_either_method": [0, 2], "starts": {"HSE06": 1, "r²SCAN": 11}, "largest_force_ev_per_angstrom": 0.014, "relaxed_positions_of_atoms_that_moved_over_0.15_angstrom": {"Al7": [2.89, 5.9, 10.29], "Al17": [3.22, 9.16, 0.4], "Al22": [7.33, 7.51, 1.76], "N58": [4.88, 9.61, 0.9], "N67": [6.06, 6.04, 1.72], "Ag109": [5.05, 7.37, 11.11]}}, {"charge": "0", "unpaired_electrons": 1, "carriers": "on or beside the defect", "lowest_of_the_charges_tried_at_fermi_levels": "unknown, as one charge has no reliable energy", "formation_energy_in_r2scan_ev": 3.78, "bonds_of_the_added_Ag": "N at 2.18, N at 2.36, Al at 2.53, Al at 2.56, Al at 2.58, N at 2.59, Al at 2.63 Å", "atoms_with_most_spin": [{"atom": "Al7", "spin": 0.18, "from_the_added_atom_angstrom": 2.5, "bonds": "N at 1.82, N at 1.83, N at 1.89, Ag at 2.53 Å"}, {"atom": "Ag109", "spin": 0.15}, {"atom": "N84", "spin": 0.14, "from_the_added_atom_angstrom": 2.6, "bonds": "Al at 1.85, Al at 1.86, Al at 1.86, Ag at 2.59 Å"}, {"atom": "N67", "spin": 0.12, "from_the_added_atom_angstrom": 2.2, "bonds": "Al at 1.82, Al at 1.83, Al at 1.87, Ag at 2.18 Å"}], "unpaired_electrons_tried_in_either_method": [1], "starts": {"HSE06": 1, "r²SCAN": 10}, "largest_force_ev_per_angstrom": 0.015, "relaxed_positions_of_atoms_that_moved_over_0.15_angstrom": {"Al7": [3.24, 5.86, 10.33], "Al22": [7.34, 7.54, 1.87], "Al40": [6.58, 4.99, 10.33], "Al46": [4.37, 5.63, 2.68], "N67": [6.04, 6.24, 2.22], "N84": [6.08, 6.52, 8.57], "Ag109": [5.33, 7.13, 10.98]}}, {"charge": "−1", "unpaired_electrons": 0, "carriers": "on or beside the defect", "lowest_of_the_charges_tried_at_fermi_levels": "unknown, as one charge has no reliable energy", "formation_energy_in_r2scan_ev": 5.87, "correction_included_in_hse06_ev": -0.17, "bonds_of_the_added_Ag": "N at 2.22, N at 2.36, Al at 2.44, Al at 2.45, Al at 2.53, Al at 2.93 Å", "other_minima": [{"uncorrected_energy_over_this_in_hse06_ev": 0.33, "unpaired_electrons": 0}], "unpaired_electrons_tried_in_either_method": [0], "starts": {"HSE06": 2, "r²SCAN": 11}, "largest_force_ev_per_angstrom": 0.034, "relaxed_positions_of_atoms_that_moved_over_0.15_angstrom": {"Al7": [3.16, 6.0, 10.26], "Al17": [3.14, 9.07, 0.38], "Al22": [7.26, 7.52, 1.82], "Al27": [9.58, 6.84, 3.95], "Al32": [7.27, 4.94, 2.58], "Al37": [5.03, 7.62, 8.28], "Al39": [0.95, 8.24, 9.47], "Al40": [6.56, 4.98, 10.61], "Al47": [7.74, 7.12, 6.33], "Al51": [9.54, 6.01, 0.65], "N58": [4.86, 9.35, 0.92], "N59": [7.81, 4.05, 7.28], "N67": [6.0, 6.1, 1.87], "N78": [9.26, 6.06, 5.68], "N80": [6.39, 6.87, 5.05], "N84": [6.56, 6.63, 7.8], "N97": [2.81, 10.32, 9.74], "N100": [2.54, 7.63, 10.03], "N101": [10.4, 7.6, 0.31], "N105": [9.5, 8.58, 4.6], "Ag109": [5.26, 7.15, 10.67]}}]}